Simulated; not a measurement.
{"material": "amorphous SiO₂/largely crystalline HfO₂ with an oxide layer of 75% V and 25% Zr", "family": "dipole layers between amorphous silica and largely crystalline hafnia", "design": {"dopant": "Zr", "codopant": "V", "share": 75}, "added_cations_1e14_per_cm2": {"V": 5.44, "Zr": 1.81}, "method": "Learned potentials made this structure. NEP89 quenched the two films, and PET-MAD relaxed them, and then, with every mass set to 25 u, melted the middle of the stack at 5000 K, held it at 3200 K for 4.5 ps, cooled it to 1400 K in 9 ps and then to 100 K, and relaxed it. r²SCAN at 500 eV (PAW, Γ point, dipole correction) then relaxed it for up to 12 steps, towards 0.12 eV/Å. Atoms tagged 0 stayed where the potentials put them, and those tagged 2 moved as one body. The undoped stacks' and crystalline oxides' values were calculated beforehand in the DFT code, with the same PAW files. A threshold shift is the vacuum step of a blank, which is the same stack with a layer of HfO₂, less this stack's.", "check_against_measurements": "This method missed its check: for six elements, differences between mean shifts were 0.32 V off, where 0.25 was allowed and predicting no change gives 0.44. That supports a large change's direction, and not its size. The other quantities are unchecked. No measured shift was compared for V. No measured shift was compared for Zr.", "limits": "There is no silicon channel, gate metal or fixed charge, and the layer was put at the interface by hand. The potentials have no explicit long-range electrostatics. PET-MAD's energies favour large dipoles more than r²SCAN's do, so it probably exaggerates differences between layers. The slab's free faces can set its gap. The melt's height is fixed by an assumed volume for each oxide, which the added thickness mostly repeats.", "note": "This is one small glass. Its step scatters from glass to glass by 0.6 to 1.2 V, depending on the layer, so only the mean of many is a prediction. A state's shares are as the DFT code divides it among the atoms, and another division would give other shares.", "zero_of_the_shifts": "The blank only adds HfO₂ to HfO₂, which should shift nothing, yet its vacuum step lies 0.26 ± 0.05 V from that of the stack with no layer, for an unknown cause. So the zero of these shifts is unsure by about that much, and those from the blank were mostly more negative than the measured ones. This layer's mean shift is negative from the blank and positive from the stack with no layer, so the calculation doesn't show which way it moves a threshold.", "threshold_shift_of_all_cells_V": {"mean": -0.141, "standard_error": 0.065, "cells": 125, "mean_from_the_stack_with_no_layer": 0.126}, "r2SCAN": {"vacuum_step_hafnia_less_silica_eV": -2.455, "slab_gap_eV": 1.796, "highest_filled_state_shares": {"O": 0.94, "Si": 0.03, "Hf": 0.0, "V": 0.01, "Zr": 0.03}, "lowest_empty_state_shares": {"O": 0.24, "Si": 0.0, "Hf": 0.02, "V": 0.73, "Zr": 0.01}, "threshold_shift_V": 0.511, "largest_force_left_eV_per_angstrom": 0.092, "dopants": {"V": {"effective_coordination_number": 4.05, "oxygen_bond_angstrom": 1.739, "share_of_its_oxygens_on_Si": 0.16, "share_of_its_oxygens_on_Hf": 0.56}, "Zr": {"effective_coordination_number": 5.67, "oxygen_bond_angstrom": 2.107, "share_of_its_oxygens_on_Si": 0.18, "share_of_its_oxygens_on_Hf": 0.55}}, "Si_O_Si_bridges": 45, "oxygens_on_one_Si": 7, "O_O_bonds": 0}, "structure_from_the_learned_potentials": {"cell_angstrom": [10.5, 10.5, 30.0], "elements": "O O O O O Si Si O Si Si Si Si O O O O O O Si O O O Si O Si Si O Si Si O O O O O O Si O O O O Si O O O O Si Si Si O O O Si Si Si O O O O O O O Si O O O Si O O Si Si O O Hf Hf O Hf Hf O Hf O O O O O Hf O O O O Hf O O Hf Hf Hf Hf Hf O Hf O O Hf Hf O O O O O O O O Hf O O Hf O Hf O O O O O Hf O O Hf O O O O O Hf O O O O Hf O Hf O O O Hf O O O V O O V Zr O O Zr V O O V O O O O V O V O O O O O O", "tags": "111000101010110100111100010011000101110011101011010100111101110001110000212121122211121111122121111122212111222222222221211111122122211121121222111111111111111111111111111", "positions_angstrom": [[7.64, 10.497, 10.672], [1.256, 7.837, 9.892], [9.668, 8.384, 12.816], [3.056, 2.138, 5.509], [9.836, 2.84, 7.802], [6.588, 8.017, 8.759], [9.246, 6.822, 12.566], [6.633, 6.939, 7.554], [2.774, 8.238, 9.531], [5.746, 5.693, 7.067], [5.429, 2.718, 11.698], [9.728, 3.36, 6.248], [10.076, 9.712, 10.375], [1.19, 9.183, 14.436], [7.892, 8.933, 8.604], [2.934, 6.678, 17.814], [4.562, 0.267, 6.676], [6.863, 2.815, 7.742], [6.252, 7.265, 11.698], [2.196, 0.063, 11.168], [6.667, 1.769, 12.214], [6.439, 7.16, 10.094], [1.737, 2.535, 6.343], [1.404, 1.349, 7.419], [3.181, 6.99, 6.922], [0.906, 6.288, 10.253], [0.522, 5.616, 8.751], [4.098, 9.515, 7.543], [10.318, 9.632, 13.59], [8.063, 2.235, 14.708], [2.936, 9.624, 8.695], [5.341, 8.984, 8.432], [10.031, 4.957, 6.373], [0.09, 0.368, 12.583], [1.696, 6.51, 6.521], [0.601, 0.316, 11.011], [3.634, 8.486, 10.88], [4.859, 6.484, 12.107], [3.284, 7.019, 8.557], [5.412, 4.876, 8.428], [3.618, 9.932, 11.665], [0.487, 1.589, 9.976], [6.1, 4.059, 12.39], [1.871, 3.975, 7.111], [3.511, 9.687, 13.274], [6.883, 3.196, 6.147], [3.282, 6.104, 12.361], [2.703, 8.589, 14.124], [3.531, 8.483, 6.42], [3.235, 4.833, 13.351], [0.426, 2.668, 5.387], [3.37, 3.277, 13.749], [5.512, 3.273, 8.542], [0.095, 1.511, 8.374], [10.158, 6.253, 11.323], [6.224, 8.808, 12.072], [2.284, 5.788, 11.059], [7.388, 4.593, 14.8], [6.562, 4.777, 6.018], [4.961, 0.289, 11.398], [6.964, 10.414, 13.647], [8.71, 10.026, 9.511], [9.449, 0.382, 8.277], [4.343, 6.039, 6.342], [8.344, 2.953, 5.54], [6.551, 10.471, 11.987], [5.381, 2.853, 10.087], [3.958, 2.543, 12.407], [0.892, 5.282, 7.213], [4.426, 1.811, 6.3], [4.299, 2.592, 7.723], [5.72, 2.302, 5.452], [7.402, 1.786, 24.183], [0.384, 8.118, 20.391], [2.149, 0.643, 24.602], [0.531, 2.623, 20.511], [3.901, 1.793, 24.183], [4.175, 9.144, 18.713], [0.08, 9.758, 16.704], [2.146, 5.896, 24.61], [0.399, 3.046, 22.604], [9.149, 8.336, 24.552], [5.62, 1.616, 20.76], [10.144, 3.121, 16.192], [3.792, 8.209, 20.546], [5.654, 0.642, 24.606], [3.937, 4.3, 18.928], [9.053, 5.359, 16.975], [5.823, 4.175, 20.815], [7.497, 2.674, 20.546], [7.528, 6.506, 18.913], [0.397, 5.572, 22.796], [3.897, 7.046, 24.18], [2.033, 5.316, 19.194], [9.15, 9.704, 23.074], [4.562, 2.998, 16.971], [9.249, 5.386, 19.315], [2.27, 1.693, 20.489], [5.664, 0.216, 19.269], [9.1, 4.182, 20.975], [9.147, 5.894, 24.613], [0.398, 1.789, 24.183], [5.65, 9.707, 23.077], [5.622, 9.447, 20.929], [5.649, 5.898, 24.61], [7.524, 1.033, 19.206], [0.382, 6.578, 18.977], [4.414, 1.668, 18.551], [7.402, 0.321, 22.785], [5.648, 3.085, 24.557], [9.15, 3.081, 24.566], [2.148, 9.71, 23.074], [2.146, 8.337, 24.546], [0.398, 8.298, 22.593], [7.4, 7.043, 24.182], [0.398, 0.324, 22.788], [9.149, 4.453, 23.091], [7.408, 3.044, 22.604], [5.645, 8.339, 24.552], [6.433, 1.963, 16.631], [3.9, 8.298, 22.594], [2.323, 6.845, 20.483], [5.898, 5.251, 19.072], [2.194, 4.195, 20.934], [2.082, 9.318, 20.937], [7.352, 7.917, 20.495], [0.041, 1.249, 18.896], [7.404, 8.293, 22.596], [3.898, 5.571, 22.797], [9.152, 6.93, 20.76], [3.902, 0.324, 22.79], [5.649, 4.459, 23.088], [2.151, 3.084, 24.558], [9.052, 9.504, 20.826], [5.893, 4.47, 17.153], [10.242, 9.241, 18.765], [0.397, 7.045, 24.18], [5.379, 7.232, 17.378], [3.897, 2.769, 20.43], [9.148, 0.638, 24.604], [0.41, 4.046, 19.059], [7.401, 5.57, 22.796], [2.146, 4.457, 23.086], [3.901, 3.046, 22.601], [7.052, 9.033, 18.802], [8.802, 3.863, 12.58], [9.182, 6.585, 15.764], [6.097, 9.644, 16.482], [4.357, 2.999, 15.004], [7.494, 3.482, 13.365], [7.794, 3.539, 16.401], [1.928, 9.039, 17.443], [1.177, 0.887, 16.262], [7.519, 0.442, 15.4], [3.341, 8.218, 17.305], [2.4, 3.296, 16.931], [2.531, 7.262, 13.242], [6.657, 8.25, 17.218], [5.447, 6.899, 20.316], [7.656, 6.646, 12.32], [9.439, 10.053, 14.901], [9.233, 1.586, 20.823], [9.245, 0.275, 19.278], [10.322, 7.663, 16.291], [1.199, 2.569, 15.919], [3.486, 8.31, 15.532], [9.56, 6.188, 14.088], [7.669, 3.881, 18.857], [7.752, 7.568, 15.994], [1.875, 2.777, 14.27], [8.848, 0.122, 17.273]]}, "structure_after_r2SCAN": {"cell_angstrom": [10.5, 10.5, 30.0], "elements": "O O O O O Si Si O Si Si Si Si O O O O O O Si O O O Si O Si Si O Si Si O O O O O O Si O O O O Si O O O O Si Si Si O O O Si Si Si O O O O O O O Si O O O Si O O Si Si O O Hf Hf O Hf Hf O Hf O O O O O Hf O O O O Hf O O Hf Hf Hf Hf Hf O Hf O O Hf Hf O O O O O O O O Hf O O Hf O Hf O O O O O Hf O O Hf O O O O O Hf O O O O Hf O Hf O O O Hf O O O V O O V Zr O O Zr V O O V O O O O V O V O O O O O O", "tags": "111000101010110100111100010011000101110011101011010100111101110001110000212121122211121111122121111122212111222222222221211111122122211121121222111111111111111111111111111", "positions_angstrom": [[7.69, 10.513, 10.641], [1.28, 7.818, 9.932], [9.699, 8.319, 12.695], [3.056, 2.138, 5.509], [9.836, 2.84, 7.802], [6.588, 8.017, 8.759], [9.263, 6.768, 12.428], [6.633, 6.939, 7.554], [2.775, 8.232, 9.512], [5.746, 5.693, 7.067], [5.38, 2.65, 11.641], [9.728, 3.36, 6.248], [10.111, 9.683, 10.318], [1.231, 9.113, 14.31], [7.892, 8.933, 8.604], [2.963, 6.324, 17.246], [4.562, 0.267, 6.676], [6.863, 2.815, 7.742], [6.251, 7.223, 11.638], [2.218, 0.051, 11.075], [6.614, 1.718, 12.188], [6.455, 7.095, 10.049], [1.737, 2.535, 6.343], [1.404, 1.349, 7.419], [3.181, 6.99, 6.922], [0.938, 6.252, 10.212], [0.522, 5.616, 8.751], [4.098, 9.515, 7.543], [10.355, 9.563, 13.458], [8.079, 2.13, 14.501], [2.936, 9.624, 8.695], [5.341, 8.984, 8.432], [10.031, 4.957, 6.373], [0.131, 0.335, 12.512], [1.696, 6.51, 6.521], [0.626, 0.302, 10.943], [3.67, 8.466, 10.834], [4.871, 6.435, 12.056], [3.284, 7.019, 8.557], [5.412, 4.876, 8.428], [3.643, 9.934, 11.554], [0.485, 1.603, 9.968], [6.039, 3.986, 12.345], [1.871, 3.975, 7.111], [3.533, 9.705, 13.161], [6.883, 3.196, 6.147], [3.296, 6.045, 12.265], [2.738, 8.552, 13.937], [3.531, 8.483, 6.42], [3.246, 4.801, 13.293], [0.426, 2.668, 5.387], [3.293, 3.218, 13.581], [5.512, 3.273, 8.542], [0.095, 1.511, 8.374], [10.148, 6.187, 11.207], [6.184, 8.777, 11.946], [2.309, 5.697, 10.979], [7.532, 4.528, 14.568], [6.562, 4.777, 6.018], [4.985, 0.285, 11.277], [7.06, 10.3, 13.492], [8.735, 10.014, 9.48], [9.449, 0.382, 8.277], [4.343, 6.039, 6.342], [8.344, 2.953, 5.54], [6.567, 10.428, 11.882], [5.407, 2.798, 10.053], [3.858, 2.498, 12.233], [0.892, 5.282, 7.213], [4.426, 1.811, 6.3], [4.299, 2.592, 7.723], [5.72, 2.302, 5.452], [7.473, 1.531, 23.769], [0.572, 7.776, 19.958], [2.22, 0.387, 24.188], [0.607, 2.333, 20.117], [3.972, 1.537, 23.768], [4.245, 8.87, 18.343], [0.211, 9.633, 16.5], [2.217, 5.641, 24.196], [0.469, 2.79, 22.19], [9.22, 8.08, 24.138], [5.666, 1.379, 20.373], [10.138, 2.911, 15.996], [3.893, 7.926, 20.151], [5.724, 0.387, 24.192], [4.072, 4.036, 18.556], [9.142, 5.178, 16.687], [5.91, 3.937, 20.44], [7.547, 2.434, 20.15], [7.611, 6.265, 18.562], [0.467, 5.316, 22.381], [3.968, 6.791, 23.766], [2.078, 4.923, 18.609], [9.22, 9.448, 22.659], [4.607, 2.818, 16.715], [9.33, 5.14, 18.943], [2.348, 1.413, 20.181], [5.709, -0.024, 18.88], [9.142, 3.928, 20.586], [9.218, 5.639, 24.199], [0.469, 1.534, 23.769], [5.721, 9.452, 22.663], [5.701, 9.216, 20.529], [5.72, 5.643, 24.195], [7.563, 0.779, 18.882], [0.485, 6.247, 18.547], [4.394, 1.402, 18.194], [7.472, 0.066, 22.371], [5.719, 2.829, 24.143], [9.221, 2.825, 24.151], [2.219, 9.454, 22.66], [2.216, 8.082, 24.132], [0.469, 8.042, 22.179], [7.47, 6.788, 23.768], [0.469, 0.069, 22.373], [9.219, 4.198, 22.676], [7.479, 2.788, 22.19], [5.716, 8.083, 24.138], [6.46, 1.776, 16.406], [3.97, 8.043, 22.18], [2.476, 6.571, 19.891], [5.971, 5.049, 18.72], [2.242, 3.939, 20.466], [2.167, 9.025, 20.539], [7.474, 7.685, 20.103], [0.212, 0.847, 18.598], [7.474, 8.038, 22.182], [3.969, 5.315, 22.383], [9.286, 6.702, 20.358], [3.973, 0.069, 22.376], [5.72, 4.203, 22.673], [2.222, 2.828, 24.143], [9.024, 9.29, 20.451], [5.944, 4.296, 16.791], [10.269, 8.914, 18.451], [0.468, 6.79, 23.765], [5.414, 6.973, 17.068], [3.948, 2.507, 20.055], [9.218, 0.382, 24.189], [0.406, 3.715, 18.656], [7.472, 5.315, 22.382], [2.217, 4.201, 22.672], [3.972, 2.791, 22.186], [7.114, 8.784, 18.418], [8.773, 3.717, 12.284], [9.225, 6.43, 15.498], [6.115, 9.462, 16.181], [4.272, 2.796, 14.795], [7.52, 3.384, 13.17], [7.832, 3.418, 16.159], [1.967, 8.74, 17.189], [1.315, 0.805, 16.06], [7.568, 0.319, 15.239], [3.386, 7.92, 16.98], [2.352, 3.336, 16.785], [2.513, 7.236, 13.064], [6.663, 8.03, 16.862], [5.553, 6.661, 19.972], [7.662, 6.631, 12.268], [9.498, 9.979, 14.766], [9.294, 1.342, 20.426], [9.293, -0.001, 18.972], [10.313, 7.548, 16.019], [1.213, 2.479, 15.742], [3.605, 8.214, 15.269], [9.67, 6.03, 13.858], [7.729, 3.643, 18.459], [7.757, 7.373, 15.634], [1.783, 2.764, 14.079], [8.92, -0.076, 17.072]]}, "run_times": ["melt and quench of 2 cells with the learned potential PET-MAD, 64 runs (171 atoms): 2,370 to 6,006 s each on 4 vCPUs (AMD EPYC, Intel Xeon).", "r²SCAN relaxation, 128 runs (171 atoms): 114 to 1,258 s each on 16 vCPUs (AMD EPYC, Intel Xeon).", "HSE06 single point, 3 runs (171 atoms): 1,173 to 1,382 s each on 16 vCPUs (Intel Xeon)."]}